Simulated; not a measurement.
{"formula": "Ba2Ag3In4Ge", "space_group": "P-4m2", "property": "plasma frequency and Fermi velocity", "method": {"name": "r²SCAN", "program": "The DFT code and BoltzTraP2 26.3.1", "known_error": "In our tests on 28 metals, its plasma frequencies missed the measured ones by 13% in the median and were mostly too high, most of all in the magnets Fe and FeSn, at 1.7 and 2.6 times the measured."}, "notes": ["BoltzTraP2 interpolated the bands from 495 irreducible k-points. The sums over the Fermi surface are at 300 K, without spin–orbit coupling. The plasma frequency is Drude's, unscreened. All electrons are taken to have one mean free path λ, which isn't calculated. Correlations that make electrons heavier are left out."], "structure": {"cell": {"a": 4.775, "c": 11.758}, "sites": [["Ba", "2g", 0, 0.5, 0.2451], ["Ag", "1a", 0, 0, 0], ["Ag", "2g", 0, 0.5, 0.6336], ["In", "1c", 0.5, 0.5, 0.5], ["In", "1d", 0, 0, 0.5], ["In", "2g", 0, 0.5, 0.8707], ["Ge", "1b", 0.5, 0.5, 0]], "relaxed_in": "r²SCAN", "starting_structure": "a calculated one from the Alexandria database"}, "values": {"plasma_frequency_eV": 4.09, "rms_fermi_velocity_1e5_m_per_s": 5.6, "resistivity_times_mean_free_path_1e-16_ohm_m2": 17.4, "lowest_plasma_frequency_eV": 2.61, "highest_plasma_frequency_eV": 4.65, "resistivity_times_mean_free_path_along_best_axis_1e-16_ohm_m2": 13.7, "resistivity_times_mean_free_path_along_worst_axis_1e-16_ohm_m2": 38.5}, "ground_state": {"method": "r²SCAN", "program": "dft", "energy_above_hull_meV_per_atom": 58, "magnetic_order": "none"}, "notes_on_the_results": {"notes": ["The plasma frequency is 4.65 eV in the ab plane and 2.61 along c, with a root mean square of 4.09. On their own k-mesh, these sums have 0.55 states per eV and atom at the Fermi level.", "The resistivity times λ is 13.7 × 10⁻¹⁶ Ω m² in the ab plane and 38.5 along c, with a harmonic mean of 17.4."]}, "run_times": {"this_property": ["r²SCAN single point with band energies (10 atoms, 192 k-points, bands at 40 k-points): 33 s on 4 vCPUs (AMD EPYC).", "r²SCAN single point with band energies, 6 runs (10 atoms, 192 k-points): from 11 s (bands at 90 k-points) to 44 s (bands at 320 k-points) on 16 vCPUs (AMD EPYC), summing to 3.2 min.", "BoltzTraP2, band interpolation and Boltzmann transport, 4 runs (10 atoms, 5 bands): from 3 s (40 irreducible k-points) to 6 s (495 irreducible k-points) on 4 vCPUs (Intel Xeon), summing to 17 s.", "Together these used 55 vCPU-minutes."]}}